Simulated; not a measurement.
{"formula": "MgCdO2", "space_group": "R-3m", "property": "large polarons", "method": {"name": "r²SCAN, by Fröhlich's model and Feynman's solution of it, from the band masses, the Born charges and the vibrations at Γ", "program": "dft", "known_error": "In our tests on six simple semiconductors and halides, the electrons' coupling lay within 20% of the value that follows from measurements in five (listed by Devreese, arXiv:cond-mat/0004497) and was half of it in CuCl (whose measured phonon we took from memory), and holes, edges of d or f bands and compounds of Pb, Bi or Po weren't tested."}, "notes": ["Masses are in electron masses, at the polar phonons' energy from each band edge, and α is the Fröhlich coupling. The model leaves out short-range forces, which can trap a carrier whatever its α.", "Here k is in the reciprocal vectors of the cell that is given.", "The remaining notes are on the crystal's structure and ground state.", "The gap of an oxide of Zn, Cd, In or tetravalent Sn in r²SCAN is often half the real one."], "structure": {"cell": {"a": 3.139, "c": 15.717}, "sites": [["Mg", "3a", 0, 0, 0], ["Cd", "3b", 0, 0, 0.5], ["O", "6c", 0, 0, 0.2604]], "relaxed_in": "r²SCAN", "starting_structure": "a calculated one from the Open Quantum Materials Database"}, "values": {"electron_frohlich_coupling": 1.22, "electron_polaron_binding_meV": 85, "electron_polaron_mass_m_e": 0.32, "hole_frohlich_coupling": null, "hole_polaron_binding_meV": null, "hole_polaron_mass_m_e": null, "mean_longitudinal_polar_phonon_meV": 69}, "ground_state": {"method": "r²SCAN", "program": "dft", "energy_above_hull_meV_per_atom": 59, "magnetic_order": "none"}, "notes_on_the_results": {"notes": ["ε∞ is 4.18 and ε₀ is 14.4, and 1/ε∞ − 1/ε₀, as a mean over directions, is 0.170. The longitudinal polar modes that screen most lie at about 72 meV.", "Electrons, at Γ: the conductivity mass is 0.26, and α uses ⟨√m⟩² = 0.26. Summed over the polar modes, α is 1.22, and with a mean phonon of 69 meV the length √(ħ/2mω) is 14.7 Å. The polaron is bound by 85.1 meV, and its mass is 0.32.", "Holes, at a point near k = (0.19, 0.19, 0): the conductivity mass is 1.3, and α uses ⟨√m⟩² = 1.9. Summed over the polar modes, α is 3.33, and with a mean phonon of 68 meV the length √(ħ/2mω) is 5.4 Å. The polaron is bound by 239 meV, and its mass is 4.5. With the band's anisotropy, the coupling is taken to add to the polaron's mass as α = 4.75 would in a round band. By direction and band, the masses run from about 0.56 to 12 or more, so one mass stands for them only roughly. So heavy a carrier, with so short a length, may really be a small polaron, which this model doesn't describe. None of these numbers for the holes counts as a value, since in r²SCAN another valley at the zone-boundary point k = (0, 0, 1.5), or a flat stretch of the band, lies within 0.05 eV of their edge, and the model leaves that out."]}, "run_times": {"this_property": ["r²SCAN DFPT Γ-point phonons, permittivity and Born charges with their ground state (4 atoms, 432 k-points, further k-points of its own for the field's response): 20 s on 4 vCPUs (Intel Xeon 6975P-C).", "r²SCAN single point with band energies, 6 runs (4 atoms, 256 k-points): from 5 s (bands at 1 k-point) to 8 s (bands at 197 k-points) on 4 vCPUs (AMD EPYC), summing to 35 s.", "Together these used 3.7 vCPU-minutes."]}}